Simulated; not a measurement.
{"formula": "Bi2In4S9", "space_group": "P-3c1", "property": "relaxed structure and formation energy", "method": {"name": "r²SCAN", "program": "dft", "known_error": "On compounds other than oxides and halides in our tests, it missed measured formation enthalpies by 0.06 eV per atom and volumes by 1.6% on average. Its competing phases and elements may have used any of our builds. Put on one zero, their energies agreed within 0.13 meV per atom in nine of ten, but about one magnetic run in fifty ended in another state."}, "notes": ["A learned potential took the relaxation's first steps, and DFT finished it. No distortion of lower symmetry was looked for, except any that an order of spins or orbitals brings, so the crystal may be unstable against one.", "The values with spin–orbit coupling rest on a further run, with no atom moved. All the others leave it out. In our tests on four compounds of Pb, formation energies lay 0.12 eV per atom below measured enthalpies on average without the coupling, and 0.03 below with it.", "The hull is built from a list of measured and predicted phases of these elements, in the same method. Most of those were relaxed by a learned potential and then loosely by DFT, which in a few left the potential's cell as it was.", "Without spin–orbit coupling, which lowers free atoms of Tl, Pb, Bi and Po, the cohesive energy is too high.", "A label such as In1 counts that element's sites, in the structure's order.", "Without spin–orbit coupling, the gap in r²SCAN of a compound of Pb, Bi or Po can be far wider than the real one, as it is in PbTe and Bi₂Te₃.", "With spin–orbit coupling a gap in r²SCAN is usually too narrow, so it needn't be nearer the real one than the gap without."], "caution": "Some of these results are doubtful; see the notes after them.", "structure": {"cell": {"a": 6.765, "c": 18.208}, "sites": [["Bi", "4c", 0, 0, 0.146], ["In", "4d", "1/3", "2/3", 0.0199], ["In", "4d", "1/3", "2/3", 0.3154], ["S", "6f", 0.32, 0, 0.25], ["S", "12g", 0.0343, 0.3829, 0.919]], "relaxed_in": "r²SCAN", "before_relaxation": {"source": "a calculated one from the Alexandria database", "space_group": "P-3c1", "cell": {"a": 6.817, "c": 18.333}, "sites": [["Bi", "4c", 0, 0, 0.1461], ["In", "4d", "1/3", "2/3", 0.0207], ["In", "4d", "1/3", "2/3", 0.3153], ["S", "6f", 0.3173, 0, 0.25], ["S", "12g", 0.0358, 0.3838, 0.919]]}}, "values": {"formation_energy_eV_per_atom": -0.604, "energy_above_hull_meV_per_atom": 54, "cohesive_energy_eV_per_atom": 3.32, "band_gap_eV": 1.58, "gap_is_direct": false, "least_direct_gap_eV": 1.79, "density_g_per_cm3": 5.37, "volume_Å3_per_atom": 24.05, "magnetic_order": "none", "formation_energy_with_spin_orbit_eV_per_atom": -0.556, "band_gap_with_spin_orbit_eV": 1.36, "least_direct_gap_with_spin_orbit_eV": 1.56, "dimensions_of_bonding": 3, "is_polar": false, "nearest_neighbours_Å": {"In–S": 2.59, "Bi–S": 2.75}, "neighbours": {"Bi": "6 S (3 at 2.75 and 3 at 2.88 Å) [BiS₆ octahedron, angles 81 to 103°]", "In1": "6 S (3 at 2.59 and 3 at 2.70 Å) [InS₆ octahedron, angles 79 to 103°]", "In2": "6 S (3 at 2.59 and 3 at 2.73 Å) [InS₆ octahedron, angles 77 to 101°]", "S1": "2 In at 2.59 Å (124° apart) and 2 Bi at 2.88 Å", "S2": "3 In (1 at 2.59, 1 at 2.70 and 1 at 2.73 Å) and 1 Bi at 2.75 Å"}, "shortest_distances_of_other_pairs_Å": {"In–In": 3.72, "Bi–Bi": 3.79, "Bi–In": 3.97}, "lowest_mixture_of_other_formulas": [{"formula": "BiInS3", "space_group": "Pnma", "share_of_atoms": 0.667, "formation_energy_eV_per_atom": -0.603, "structure_is_by_analogy": true}, {"formula": "In2S3", "space_group": "I4_1/amd", "share_of_atoms": 0.333, "formation_energy_eV_per_atom": -0.767, "structure_is_from": "the Materials Project"}], "energy_above_that_mixture_meV_per_atom": 54}, "measured": ["Measured on In4Bi2S9 (P21/m): volume 23.40 Å³/atom (diffraction)."], "notes_on_the_results": {"notes": ["Through its 6 S, Bi shares a face with 1 Bi, edges with 3 In, and corners with 9 In. Through its 6 S, In1 shares a face with 1 In, edges with 3 In, and corners with 6 Bi and 3 In (In–S–In 136°). Through its 6 S, In2 shares a face with 1 In, edges with 3 Bi, and corners with 3 Bi and 6 In (In–S–In 124 to 136°).", "The formation energy is relative to rhombohedral Bi, tetragonal In and orthorhombic S₈.", "Another structure of this formula, a measured one (COD 2107395) in space group P2_1/m, lies 48 meV per atom below the crystal. That structure has a formation energy of −0.652 eV per atom and 24.4 Å³ per atom, and is listed with 30 atoms in its primitive cell. On its own mesh of k-points, that structure's gap is 2.1 eV in r²SCAN.", "No moments survive from a start with parallel spins.", "The band gap is indirect, from a point near k = (0.16, 0.16, 0) to a point near k = (0, 0, 0.21). The least direct gap lies at a point near k = (0.06, 0.05, 0). Here k is in the reciprocal axes of the conventional cell.", "Its band edges weren't searched for again with spin–orbit coupling, so its gap with that may be too wide."]}, "run_times": {"relaxation_and_ground_state": ["The learned potential PET-MAD, first guess at the structure, which DFT may not use (30 atoms): 15 s on 4 vCPUs (AMD EPYC).", "r²SCAN single point, 2 runs (30 atoms): 18 s (72 k-points) and 20 s (36 k-points, spin-polarised) on 16 vCPUs (AMD EPYC).", "r²SCAN single point (30 atoms, 9 k-points): 15 s on 4 vCPUs (AMD EPYC).", "r²SCAN relaxation (30 atoms, 36 k-points, 5 steps): 15 s on 16 vCPUs (AMD EPYC).", "r²SCAN single point with band energies, 4 runs (30 atoms, 36 k-points): from 12 s (bands at 15 k-points) to 30 s (bands at 37 k-points) on 16 vCPUs (AMD EPYC), summing to 71 s.", "r²SCAN+SOC single point with band energies (30 atoms, 9 k-points, bands at 12 k-points): 33 s on 16 vCPUs (AMD EPYC).", "Together these used 44 vCPU-minutes."]}}